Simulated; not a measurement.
{"guest": "Rh", "face": "Pt(111)", "about": "Rh in place of Pt, from the face inwards. That bears on whether it gathers at the face of a growing film of Pt, or is buried in it.", "method": "Plane-wave PAW DFT in VASP 6.6.1, with its usual datasets at 450 eV. rev-vdW-DF2 made the structures, from the proposals of the learned potential PET-MAD. RPBE, BEEF-vdW and r²SCAN+rVV10 are single points on those, with all lengths scaled to each one's own lattice. The face is an ideal one, in a small cell with no other defect, and energies are electronic unless they say otherwise. The slab is Pt42, 11.4 Å thick with its lowest 14 atoms held, in a cell of 0.47 nm² by 24.9 Å. Its k-mesh is 3×3 for structures and 5×5 for energies, which are extrapolated from a Gaussian smearing of 0.2 eV, and have a dipole correction. The slab's runs have no spin, and each state was tested for a magnet from one start in rev-vdW-DF2. Against rev-vdW-DF2's, lengths are +1.0% in RPBE, +1.1% in BEEF-vdW, -0.4% in r²SCAN+rVV10. The guest is counted from solid Rh, and the atom that it replaces from solid Pt.", "search": "One Pt atom was replaced in each of 3 of its planes. At each site, PET-MAD relaxed 32 starts up to 1.5 Å off the site, and DFT the lowest one or two that stayed within 2.4 Å of it and left the other atoms on theirs. Any structure in which whole planes of the film had slid was set aside, even if lower, since these values are for the unfaulted film. The guest may be lower between the atoms, on top of the face, or where a neighbour has filled the site, none of which is sought here, and nor is any barrier.", "known_errors": ["Our check against measurements, mostly quoted ones, had only lone atoms in pure metals, with no halogen and only two on a lattice site. It added the interstitials' zero-point energies. For the deepest H's energy against the enthalpy of solution in the bulk, in 14 cases (H), rev-vdW-DF2 was off by a mean 0.11 eV (24% of their mean size), and by 21% in the changes between them, which met our mark. The first figure is 42% in RPBE, 52% in BEEF-vdW and 23% in r²SCAN+rVV10. For the face's state against the deepest, beside the enthalpy of segregation, in 15 cases (C, S, Si and H), rev-vdW-DF2 was off by a mean 0.29 eV (23% of their mean size), and by 56% in the changes between them, which missed our mark. The first figure is 25% in RPBE, 25% in BEEF-vdW and 30% in r²SCAN+rVV10. Those on a lattice site were off by 0.70 eV (50%) and 0.75 eV (79%), against measurements that we had marked beforehand as weak.", "In random samples, the differences between a case's states and tops moved by a mean 0.01 eV (1% of their mean size) and at most 0.10 eV, in 174 cases, with two more k-points each way in rev-vdW-DF2. Lone atoms' formation energies then moved by a mean 0.01 eV (1% of their mean size) and at most 0.14 eV, in 171 cases. The Bader charges' grid wasn't tested.", "Our DFT code, a second code with its own datasets, differed on the energies between states and tops by a mean 0.02 eV (1% of their mean size) and at most 0.14 eV, in 122 cases, and in r²SCAN+rVV10 by a mean 0.02 eV (1% of their mean size) and at most 0.15 eV, in 122 cases. It didn't repeat the formation energies.", "On lattice sites, a larger slab moved those differences in rev-vdW-DF2 by a mean 0.11 eV (13% of their mean size) and at most 0.53 eV, in 18 cases, and the formation energies by a mean 0.09 eV (5% of their mean size) and at most 0.59 eV, in 20 cases.", "Between the atoms, a larger slab moved those differences in rev-vdW-DF2 by a mean 0.08 eV (4% of their mean size) and at most 0.37 eV, in 9 cases, and the formation energies by a mean 0.05 eV (4% of their mean size) and at most 0.20 eV, in 9 cases.", "With three times the starts, on the same potential, 1 of 119 states and 1 of 15 tops were new or over 0.05 eV lower."], "sites": [{"site_under_the_outermost_atoms_Å": 0.0, "the_guest_lies": "in the site", "formation_energy_eV": {"rev-vdW-DF2": 0.33, "RPBE": 0.32, "BEEF-vdW": 0.31, "r²SCAN+rVV10": 0.36, "range": "0.05 eV, 15% of their mean size", "signs": "agree"}, "energy_over_that_at_4.6_Å_eV": {"rev-vdW-DF2": 0.38, "RPBE": 0.38, "BEEF-vdW": 0.35, "r²SCAN+rVV10": 0.43, "range": "0.08 eV, 21% of their mean size", "signs": "agree"}, "in_rev-vdW-DF2": {"move_off_the_site_Å": 0.09, "height_over_the_clean_face's_outermost_atoms_Å": -0.09, "nearest_neighbours_Å": {"Pt": [2.74, 2.74, 2.74, 2.78, 2.78, 2.79, 2.79, 2.79, 2.79]}, "bader_charge_e": 0.21, "largest_move_of_a_film_atom_Å": 0.02, "it_and_its_neighbours_Å": "Rh 0.00 0.00 -0.09; Pt 1.05 1.22 -2.30; Pt 0.53 -1.52 -2.30; Pt -1.58 0.30 -2.30; Pt -0.53 -2.73 -0.01; Pt -2.10 1.83 -0.01; Pt 2.63 0.90 -0.01; Pt -2.63 -0.91 -0.01; Pt 0.53 2.73 -0.01; Pt 2.10 -1.83 -0.01"}}, {"site_under_the_outermost_atoms_Å": 2.3, "the_guest_lies": "in the site", "formation_energy_eV": {"rev-vdW-DF2": -0.04, "RPBE": -0.06, "BEEF-vdW": -0.04, "r²SCAN+rVV10": -0.06, "range": "0.02 eV, of values near zero", "signs": "agree"}, "energy_over_that_at_4.6_Å_eV": {"rev-vdW-DF2": 0.0, "RPBE": 0.0, "BEEF-vdW": 0.0, "r²SCAN+rVV10": 0.0, "range": "0.00 eV, of values near zero", "signs": "too near zero to tell"}, "in_rev-vdW-DF2": {"move_off_the_site_Å": 0.02, "height_over_the_clean_face's_outermost_atoms_Å": -2.32, "nearest_neighbours_Å": {"Pt": [2.76, 2.76, 2.76, 2.78, 2.78, 2.78, 2.78, 2.78, 2.78, 2.79, 2.79, 2.79]}, "bader_charge_e": 0.28, "largest_move_of_a_film_atom_Å": 0.04, "it_and_its_neighbours_Å": "Rh 0.00 0.00 -2.32; Pt 0.53 -1.51 -4.57; Pt -1.57 0.30 -4.57; Pt 1.05 1.21 -4.57; Pt 0.53 2.73 -2.32; Pt -2.63 -0.91 -2.32; Pt -2.10 1.82 -2.32; Pt 2.10 -1.82 -2.32; Pt 2.63 0.91 -2.32; Pt -0.53 -2.73 -2.32; Pt -1.05 -1.21 -0.03; Pt 1.57 -0.30 -0.03; Pt -0.53 1.51 -0.03"}}, {"site_under_the_outermost_atoms_Å": 4.6, "the_guest_lies": "in the site", "formation_energy_eV": {"rev-vdW-DF2": -0.05, "RPBE": -0.06, "BEEF-vdW": -0.04, "r²SCAN+rVV10": -0.07, "range": "0.03 eV, of values near zero", "signs": "agree"}, "in_rev-vdW-DF2": {"move_off_the_site_Å": 0.01, "height_over_the_clean_face's_outermost_atoms_Å": -4.58, "nearest_neighbours_Å": {"Pt": [2.77, 2.77, 2.77, 2.77, 2.77, 2.77, 2.78, 2.78, 2.78, 2.78, 2.78, 2.78]}, "bader_charge_e": 0.25, "largest_move_of_a_film_atom_Å": 0.03, "it_and_its_neighbours_Å": "Rh 0.00 0.00 -4.58; Pt -1.05 -1.21 -2.33; Pt -0.52 1.52 -2.33; Pt 1.58 -0.30 -2.33; Pt 1.05 1.21 -6.84; Pt 0.52 -1.51 -6.84; Pt -1.57 0.30 -6.84; Pt -0.52 -2.73 -4.59; Pt -2.10 1.82 -4.59; Pt 0.52 2.73 -4.59; Pt 2.10 -1.82 -4.59; Pt 2.63 0.91 -4.59; Pt -2.63 -0.91 -4.59"}}], "run_times": ["rev-vdW-DF2 single points on a crystal at several volumes in VASP, 2 runs (1 atoms): 353 to 361 s each on 16 vCPUs (AMD EPYC, Intel Xeon).", "RPBE single points on a crystal at several volumes in VASP, 2 runs (1 atoms): 21 to 28 s each on 16 vCPUs (AMD EPYC, Intel Xeon).", "BEEF-vdW single points on a crystal at several volumes in VASP, 2 runs (1 atoms): 242 to 467 s each on 16 vCPUs (AMD EPYC, Intel Xeon).", "r²SCAN+rVV10 single points on a crystal at several volumes in VASP, 2 runs (1 atoms): 82 to 132 s each on 16 vCPUs (AMD EPYC).", "a search with the learned potential PET-MAD, 4 runs (42 atoms): 32 to 39 s each on 16 vCPUs (AMD EPYC, Intel Xeon).", "rev-vdW-DF2 relaxation of a slab in VASP, with the learned potential PET-MAD choosing the steps, 5 runs (42 atoms): 363 to 582 s each on 16 vCPUs (AMD EPYC, Intel Xeon).", "rev-vdW-DF2 single point on a slab in VASP, with Bader's charges by critic2, 4 runs (42 atoms): 383 to 535 s each on 16 vCPUs (AMD EPYC, Intel Xeon).", "RPBE, BEEF-vdW and r²SCAN+rVV10 single points on a slab in VASP, 4 runs (42 atoms): 1,685 to 2,612 s each on 16 vCPUs (AMD EPYC, Intel Xeon).", "rev-vdW-DF2 test for spin in VASP, 4 runs (42 atoms): 726 to 1,589 s each on 16 vCPUs (Intel Xeon)."]}